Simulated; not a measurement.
{"formula": "C8H11N3O4Zn", "space_group": "P-1", "property": "Bader charges", "method": {"name": "r²SCAN+rVV10, with Bader's analysis of the density", "program": "our DFT code", "known_error": "In our tests on over 100 crystals, our DFT code's and VASP's mean charges of an element differed by 0.01 e in the median, and by about 0.3 e at most, in perchlorates, where our DFT code's match a calculation with all the electrons."}, "notes": ["Sites are numbered by element in the order of the structure's list, and are given only where an element's atoms differ by 0.05 e or more.", "A Bader charge is not an oxidation state: in a salt it's usually smaller, and in an alloy it also counts how the atoms share the space.", "Our own script averages the atoms' charges, and gives any maximum of the density on a bond between two like atoms of a non-metal or metalloid to those atoms.", "The remaining notes are on the crystal's structure and ground state.", "In a crystal of molecules, the gap in r²SCAN+rVV10 was typically 35 to 45% narrower than by G₀W₀ in our tests."], "structure": {"cell": {"a": 7.41, "b": 8.291, "c": 8.926, "alpha": 97.64, "beta": 107.62, "gamma": 102.46}, "sites": [["Zn", "2i", 0.0794, 0.0943, 0.3953], ["C", "2i", 0.0309, 0.7214, 0.3525], ["C", "2i", 0.0484, 0.5616, 0.2632], ["C", "2i", 0.2025, 0.2552, 0.1394], ["C", "2i", 0.3325, 0.0374, 0.7245], ["C", "2i", 0.4178, 0.6088, 0.6687], ["C", "2i", 0.4467, 0.2977, 0.3852], ["C", "2i", 0.4581, 0.9188, 0.164], ["C", "2i", 0.4879, 0.589, 0.8266], ["O", "2i", 0.0229, 0.285, 0.5271], ["O", "2i", 0.072, 0.8537, 0.2989], ["O", "2i", 0.1987, 0.9522, 0.7656], ["O", "2i", 0.3016, 0.0906, 0.5958], ["N", "2i", 0.0149, 0.1926, 0.0448], ["N", "2i", 0.2574, 0.2295, 0.2925], ["N", "2i", 0.3268, 0.3442, 0.0772], ["H", "2i", 0.0191, 0.8109, 0.0753], ["H", "2i", 0.0164, 0.4559, 0.32], ["H", "2i", 0.0524, 0.4672, 0.8609], ["H", "2i", 0.0844, 0.8747, 0.9142], ["H", "2i", 0.1967, 0.5823, 0.2574], ["H", "2i", 0.2662, 0.5527, 0.5927], ["H", "2i", 0.3576, 0.8956, 0.2307], ["H", "2i", 0.391, 0.5151, 0.8779], ["H", "2i", 0.4323, 1.0178, 0.098], ["H", "2i", 0.4307, 0.8034, 0.0757], ["H", "2i", 0.4853, 0.2725, 0.5054]], "relaxed_in": "r²SCAN+rVV10", "starting_structure": "a measured one from the Crystallography Open Database"}, "values": {"mean_charges_e": {"Zn": 1.37, "C": 0.75, "O": -1.27, "N": -1.31, "H": 0.15}, "charges_of_unlike_sites_e": {"C1": 1.7, "C2": -0.06, "C3": 1.65, "C4": 1.71, "C5": -0.01, "C6": 0.5, "C7": -0.05, "C8": 0.57, "N1": -1.33, "N2": -1.33, "N3": -1.28, "H1": 0.5, "H2": 0.07, "H3": 0.06, "H4": 0.5, "H5": 0.04, "H6": 0.12, "H7": 0.07, "H8": 0.09, "H9": 0.04, "H10": 0.05, "H11": 0.12}, "mean_basin_volumes_Å3": {"Zn": 9.5, "C": 8.5, "O": 15.5, "N": 15.3, "H": 5.6}}, "ground_state": {"method": "r²SCAN+rVV10", "program": "our DFT code", "energy_above_hull_meV_per_atom": 135, "magnetic_order": "none"}, "notes_on_the_results": {"notes": ["The remaining notes are on the crystal's structure and ground state.", "Its volume ends 6% smaller than in the measured structure from which it began. The calculation leaves out thermal and zero-point expansion."]}, "run_times": {"this_property": ["Our DFT code, r²SCAN+rVV10 single point with Bader charges (54 atoms, 96 k-points): 40 s on 16 vCPUs (AMD EPYC)."]}}